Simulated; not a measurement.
{"reaction": "WO(NH2)4 → WO(NH2)3 + NH2", "what": "Loss of NH2 from tetraamidooxotungsten as a radical, in the gas", "ligands": {"NH2": "amido"}, "about": "Each species is calculated as one uncharged molecule in vacuum, in its lowest form found, whatever its form in a real solid, liquid or vapour. Molecules are chosen to fill series, and some have never been made.", "series": ["Loss of X from W(O)X4 as a radical, in the gas"], "method": {"program": "The DFT code, in Gaussian basis sets, with all electrons and scalar relativity (X2C).", "structures": "Shapes, conformers and spins were searched with the learned potential OrbMol-v2. The lowest few of each spin were then relaxed in PBE0-D3(BJ), which also gave the harmonic vibrations. That used x2c-TZVPPall on C and H, and the energies' basis on other atoms.", "energies": "Single points on those structures, each with a search for lower electronic states, in x2c-TZVPPall (quadruple zeta from K on) with added diffuse functions, and with no counterpoise correction. Open shells are unrestricted, and so is a singlet where that lowers it. Each species has the spin that is lowest in ωB97M-V, which is the main method. ωB97M(2) is a double hybrid. Its second-order term can fail badly for a partly filled d shell, above all in the first row.", "CCSD(T)": "On restricted Hartree–Fock orbitals, in x2c-TZVPPall, plus MP2's change on going to x2c-QZVPPall with added diffuse functions. Hf to Hg instead have cc-pwCVTZ-PP and cc-pwCVQZ-PP, with core potentials. The valence is correlated, with any shells just under it, and the rest is frozen. It isn't extrapolated to a complete basis.", "thermal_terms": "An ideal gas at 1 bar, of rigid rotors with PBE0-D3(BJ)'s unscaled harmonic vibrations. The entropy of modes under about 100 cm⁻¹ is damped by Grimme's formula. Only one conformer counts, so entropies and free energies of floppy molecules are rough. All the methods share these terms, and the spin–orbit shift.", "charges_and_bond_orders": "Intrinsic charges and spin populations come from the DFT code's own form of intrinsic atomic orbitals, and bond orders are Wiberg–Mayer indices in similar orbitals.", "spin_orbit_coupling": "Its shift is that of self-consistent two-component PBE0, in a triple-zeta basis with spin–orbit core potentials on heavy atoms. A light degenerate radical has its first-order lowering instead, and a free F, Cl or Br atom has its hydride's shift plus that lowering (an atom's from the DFT code's built-in PBE atom)."}, "check_against_measurements": "This reaction counts as unchecked, as the check had too few cases like it. On 30 measured transition metals' bond enthalpies (nearly all to F, Cl or methyl, and none of them to Zr or Hf), ωB97M-V is off by a mean of 18 kJ/mol (4.8%), and passes the marks that were set beforehand.", "check_of_the_search": "Of 139 random reactions that were searched again, with 2.5 times the effort and other random starts, 0 of 263 species and 2 of 32 saddles came out over 4 kJ/mol lower. The largest fall in a barrier was 41 kJ/mol (13%). The reaction enthalpies moved by a mean of 0.1 kJ/mol (0.04%). That leaves out 1 whose repeat hadn't ended.", "products_less_reactants": {"enthalpy_at_298_K_kJ_per_mol": {"ωB97M-V": 279.4, "PBE0-D3(BJ)": 281.2, "r²SCAN-D4": 288.5, "ωB97M(2)": 298.0, "CCSD(T)": 292.6}, "agreement": "The 5 values agree on its sign. They span 19 kJ/mol, or 7% of ωB97M-V's.", "its_parts_kJ_per_mol": {"ωB97M-V electronic energy": 296.7, "spin–orbit shift": -0.9, "PBE0-D3(BJ) zero-point energy": -22.6, "heating to 298 K": 6.2}, "PBE0-D3(BJ)_entropy_at_298_K_J_per_mol_K": 183, "ωB97M-V_Gibbs_energy_at_1_bar_kJ_per_mol": {"298 K": 225, "500 K": 188, "700 K": 151}, "D3(BJ)_dispersion's_part_of_PBE0's_value_kJ_per_mol": 8.8}, "the_broken_bond_in_PBE0-D3(BJ)": {"ligand": "NH2", "distances_Å": {"W–N": 1.984}, "bond_order": 0.86, "relaxed_force_constant_N_per_m": 323, "ligand's_intrinsic_charge_e": -0.36, "ligand's_Bader_charge_e": -0.53, "electronic_energy_to_part_the_unrelaxed_fragments_kJ_per_mol": 405, "their_relaxation_afterwards_kJ_per_mol": {"the rest": -101, "the ligand": -6}}, "ceilings_on_the_rate": {"method": "A rough ceiling, as no path was searched: the equilibrium constant, times the rate at which the two products would rejoin if every collision of hard spheres 5 Å across did so, and at most kT/h. A barrier to rejoining, a change of spin or the need to line up makes the real rate lower, perhaps by powers of ten. It's the forward rate alone, in the high-pressure limit, so a small molecule at a reactor's pressure can be far slower, and a surface far faster. The rates aren't checked against measurements, and an error of 10 kJ/mol changes one 8-fold at 300 °C. The methods share their entropies, whose error can be tenfold too, and isn't in the spread.", "200 °C": {"log10_of_the_rate_per_s": {"ωB97M-V": -11.3, "PBE0-D3(BJ)": -11.5, "r²SCAN-D4": -12.3, "ωB97M(2)": -13.3, "CCSD(T)": -12.7}, "spread_across_methods_in_powers_of_ten": 2.1, "in_ωB97M-V": {"set_by": "the products' parting", "ΔH_kJ_per_mol": 279, "log10_of_the_prefactor_of_exp(−ΔH/RT)_per_s": 19.5}}, "300 °C": {"log10_of_the_rate_per_s": {"ωB97M-V": -5.9, "PBE0-D3(BJ)": -6.1, "r²SCAN-D4": -6.8, "ωB97M(2)": -7.6, "CCSD(T)": -7.1}, "spread_across_methods_in_powers_of_ten": 1.7, "in_ωB97M-V": {"set_by": "the products' parting", "ΔH_kJ_per_mol": 278, "log10_of_the_prefactor_of_exp(−ΔH/RT)_per_s": 19.4}}, "400 °C": {"log10_of_the_rate_per_s": {"ωB97M-V": -2.2, "PBE0-D3(BJ)": -2.4, "r²SCAN-D4": -2.9, "ωB97M(2)": -3.7, "CCSD(T)": -3.2}, "spread_across_methods_in_powers_of_ten": 1.5, "in_ωB97M-V": {"set_by": "the products' parting", "ΔH_kJ_per_mol": 277, "log10_of_the_prefactor_of_exp(−ΔH/RT)_per_s": 19.3}}}, "species": [{"species": "WO(NH2)4", "name": "tetraamidooxotungsten", "formula": "H8N4OW", "spin": "singlet", "starts_relaxed": {"by the learned potential": 32, "by DFT, until clearly higher": 3}, "in_PBE0-D3(BJ)": {"bonds_to_the_centre": [{"ligand": "O", "count": 1, "distances_Å": {"W–O": 1.698}, "bond_order": 1.82, "relaxed_force_constant_N_per_m": 883, "ligand's_intrinsic_charge_e": -0.59}, {"ligand": "NH2", "count": 2, "distances_Å": {"W–N": 1.983}, "bond_order": 0.86, "relaxed_force_constant_N_per_m": 325, "ligand's_intrinsic_charge_e": -0.36}, {"ligand": "NH2", "count": 2, "distances_Å": {"W–N": 1.969}, "bond_order": 0.98, "relaxed_force_constant_N_per_m": 355, "ligand's_intrinsic_charge_e": -0.26}], "angles_degrees": {"N–W–N": [86, 123, 163], "N–W–O": [99, 118]}, "centre's_charge_e": {"intrinsic": 1.82, "Bader": 2.89}, "dipole_moment_D": 2.37, "highest_filled_level_eV": -6.89, "orbital_gap_eV": 5.19, "zero_point_energy_kJ_per_mol": 281.3, "entropy_at_298_K_J_per_mol_K": 388, "strongest_harmonic_infrared_bands_[cm⁻¹,km/mol]": [[396, 304], [622, 204], [662, 262], [1031, 153], [1542, 191]], "atoms_Å": "W 0.000 0.000 0.000; O 0.664 0.902 -1.276; N -1.874 -0.624 -0.172; H -2.130 -1.449 -0.686; H -2.665 -0.038 0.033; N -0.737 1.486 1.061; H -1.233 1.421 1.937; H -0.647 2.446 0.767; N 0.510 -1.801 -0.611; H 0.322 -2.677 -0.150; H 1.020 -1.947 -1.469; N 1.136 -0.375 1.582; H 1.273 0.289 2.325; H 1.809 -1.122 1.607"}}, {"species": "WO(NH2)3", "name": "triamidooxotungsten", "formula": "H6N3OW", "spin": "doublet", "⟨S²⟩_in_ωB97M-V": 0.754, "starts_relaxed": {"by the learned potential": 32, "by DFT, until clearly higher": 1}, "in_PBE0-D3(BJ)": {"bonds_to_the_centre": [{"ligand": "O", "count": 1, "distances_Å": {"W–O": 1.703}, "bond_order": 1.81, "relaxed_force_constant_N_per_m": 864, "ligand's_intrinsic_charge_e": -0.64}, {"ligand": "NH2", "count": 3, "distances_Å": {"W–N": 1.942}, "bond_order": 0.99, "relaxed_force_constant_N_per_m": 398, "ligand's_intrinsic_charge_e": -0.31}], "angles_degrees": {"N–W–N": [88, 114], "N–W–O": [112, 113, 114]}, "centre's_charge_e": {"intrinsic": 1.61, "Bader": 2.51}, "centre's_intrinsic_spin_population": 0.94, "dipole_moment_D": 3.04, "highest_filled_level_eV": -5.31, "orbital_gap_eV": 3.67, "zero_point_energy_kJ_per_mol": 208.2, "entropy_at_298_K_J_per_mol_K": 377, "strongest_harmonic_infrared_bands_[cm⁻¹,km/mol]": [[477, 443], [682, 138], [722, 62], [1015, 175], [3581, 65]], "atoms_Å": "W 0.000 0.000 0.000; O 0.256 -0.201 1.671; N -1.822 -0.446 -0.504; H -2.516 -0.746 0.163; H -2.211 -0.417 -1.435; N 0.615 1.720 -0.684; H 1.414 1.846 -1.293; H 0.347 2.605 -0.281; N 1.362 -0.859 -1.100; H 1.589 -1.840 -1.032; H 2.112 -0.365 -1.567"}}, {"species": "NH2", "name": "aminyl radical", "formula": "H2N", "smiles": "[NH2]", "spin": "doublet", "⟨S²⟩_in_ωB97M-V": 0.753}], "run_times": ["search over shapes, conformers and spins, with the learned potential OrbMol-v2, 3 runs (3 to 14 atoms): 13 to 111 s each on 4 vCPUs (AMD EPYC, Intel Xeon).", "PBE0-D3(BJ) relaxations and vibrations, in the DFT code (14 atoms): 370 s on 8 vCPUs (AMD EPYC).", "single points in four functionals, with PBE0's charges and bond orders, in the DFT code (14 atoms): 110 s on 8 vCPUs (AMD EPYC).", "PBE0-D3(BJ) relaxations and vibrations, in the DFT code, 2 runs (3 to 11 atoms): 11 to 751 s each on 4 vCPUs (AMD EPYC).", "single points in four functionals, with PBE0's charges and bond orders, in the DFT code, 2 runs (3 to 11 atoms): 13 to 202 s each on 4 vCPUs (AMD EPYC).", "PBE0 single points without and with spin–orbit coupling, in the DFT code, 3 runs (3 to 14 atoms): 6 to 57 s each on 4 vCPUs (AMD EPYC).", "CCSD(T) in a triple-zeta basis, and MP2 in a quadruple-zeta one, in the DFT code, 2 runs (11 to 14 atoms): 221 to 469 s each on 16 vCPUs (AMD EPYC).", "CCSD(T) in a triple-zeta basis, and MP2 in a quadruple-zeta one, in the DFT code (3 atoms): 6 s on 4 vCPUs (AMD EPYC).", "PBE0-D3(BJ) single points of the two unrelaxed fragments, in the DFT code (11 atoms): 22 s on 4 vCPUs (AMD EPYC)."]}